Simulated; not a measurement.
{"formula": "LaCoIr2Ga4", "space_group": "R-3m", "property": "relaxed structure and formation energy", "method": {"name": "r²SCAN", "program": "dft", "known_error": "On magnetic metals in our tests, it missed measured formation enthalpies by 0.08 eV per atom and volumes by 2% on average. Its competing phases and elements may have used any of our builds. Put on one zero, their energies agreed within 0.13 meV per atom in nine of ten, but about one magnetic run in fifty ended in another state."}, "notes": ["A learned potential took the relaxation's first steps, and DFT finished it. No distortion of lower symmetry was looked for, except any that an order of spins or orbitals brings, so the crystal may be unstable against one.", "The values with spin–orbit coupling rest on a further run, with no atom moved and the spins started along c. All the others leave it out.", "The hull is built from a list of measured and predicted phases of these elements, in the same method. Most of those were relaxed by a learned potential and then loosely by DFT, which in a few left the potential's cell as it was.", "In our tests the cohesive energies of 22 transition metals missed by 0.4 eV per atom on average, and a compound carries its elements' errors in proportion.", "The states at the Fermi level are averaged over about 0.1 eV.", "A label such as Ga1 counts that element's sites, in the structure's order.", "Our list of phases has no other structure of this formula, so none was compared.", "r²SCAN puts the magnetic metals Cr, Fe and Co too low in energy beside many of their compounds, so one that has been made can seem unstable, most of all where that element is among its competing phases. In our tests, the formation energies of CoSb, Co₂P, Zr₂Co, HfCo₂, FeGe, FeSi and Cr₃Si lay about 0.1 to 0.2 eV per atom above measured ones, but those of Pt's alloys with Cr or Fe (CrPt₃, FePt, FePt₃ and Fe₃Pt) lay about as far below.", "r²SCAN can give a metal moments that are too large, or that the real one lacks, and can choose the wrong order."], "caution": "Some of these results are doubtful; see the notes after them.", "values": {"formation_energy_eV_per_atom": -0.557, "energy_above_hull_meV_per_atom": 89, "cohesive_energy_eV_per_atom": 4.84, "band_gap_eV": 0.0, "states_at_fermi_level_per_eV_per_atom": 0.46, "unenhanced_sommerfeld_coefficient_mJ_per_K2_per_mol_of_atoms": 1.09, "density_g_per_cm3": 10.52, "volume_Å3_per_atom": 16.98, "magnetic_order": "antiferromagnetic", "kind_of_order_is_decided_in_this_method": true, "net_moment_μB_per_formula_unit": 0.0, "formation_energy_with_spin_orbit_eV_per_atom": -0.55, "band_gap_with_spin_orbit_eV": 0.0, "states_at_fermi_level_with_spin_orbit_per_eV_per_atom": 0.45, "dimensions_of_bonding": 3, "is_polar": false, "nearest_neighbours_Å": {"Co–Ga": 2.48, "Ir–Ga": 2.55, "La–Ga": 3.12}, "neighbours": {"La": "6 Ga at 3.12 Å", "Co": "8 Ga (2 at 2.48 and 6 at 2.58 Å) and 6 Ir at 2.96 Å", "Ir": "7 Ga (3 at 2.55, 1 at 2.56 and 3 at 2.57 Å) and 3 Co at 2.96 Å", "Ga1": "4 Ir (1 at 2.56 and 3 at 2.57 Å), 3 Co at 2.58 Å and 6 Ga (3 at 2.92 and 3 at 2.98 Å)", "Ga2": "1 Co at 2.48 Å, 3 Ir at 2.55 Å, 3 Ga at 2.92 Å and 3 La at 3.12 Å"}, "shortest_distances_of_other_pairs_Å": {"La–Ir": 3.66}, "lowest_mixture_of_other_formulas": [{"formula": "La2Ir3Ga5", "space_group": "Ibam", "share_of_atoms": 0.417, "formation_energy_eV_per_atom": -0.831, "structure_is_from": "Alexandria"}, {"formula": "La2Ir3Ga9", "space_group": "Cmcm", "share_of_atoms": 0.292, "formation_energy_eV_per_atom": -0.731, "structure_is_by_analogy": true}, {"formula": "Ir3Ga5", "space_group": "P-4n2", "share_of_atoms": 0.167, "formation_energy_eV_per_atom": -0.517, "structure_is_from": "the Materials Project"}, {"formula": "Co", "share_of_atoms": 0.125}], "energy_above_that_mixture_meV_per_atom": 89}, "structure": {"cell": {"a": 4.208, "c": 26.586}, "sites": [["La", "3a", 0, 0, 0], ["Co", "3b", 0, 0, 0.5], ["Ir", "6c", 0, 0, 0.2306], ["Ga", "6c", 0, 0, 0.1341], ["Ga", "6c", 0, 0, 0.4067]], "relaxed_in": "r²SCAN", "before_relaxation": {"source": "a calculated one from the Alexandria database", "space_group": "R-3m", "cell": {"a": 4.242, "c": 26.5}, "sites": [["La", "3a", 0, 0, 0], ["Co", "3b", 0, 0, 0.5], ["Ir", "6c", 0, 0, 0.2311], ["Ga", "6c", 0, 0, 0.1337], ["Ga", "6c", 0, 0, 0.4056]]}}, "notes_on_the_results": {"notes": ["The formation energy is relative to double hcp La, ferromagnetic fcc Co (lower in r²SCAN than its usual form), fcc Ir and α-Ga.", "A non-collinear magnetic order, of which none was calculated, is likely to be lower."]}, "run_times": {"relaxation_and_ground_state": ["The learned potential PET-OMat, first guess at the structure, which DFT may not use (8 atoms): 9 s on 4 vCPUs (AMD EPYC).", "r²SCAN single point, 5 runs (8 atoms): from 10 s (338 k-points, light settings) to 22 s (512 k-points, spin-polarised, light settings) on 4 vCPUs (AMD EPYC), summing to 83 s.", "r²SCAN single point, 9 runs (spin-polarised): from 15 s (16 atoms, 169 k-points, light settings) to 82 s (32 atoms, 200 k-points) on 16 vCPUs, summing to 5.3 min.", "r²SCAN relaxation, 3 runs (spin-polarised): from 12 s (8 atoms, 338 k-points, 4 steps) to 51 s (32 atoms, 75 k-points, 5 steps) on 16 vCPUs (AMD EPYC), summing to 87 s.", "r²SCAN single point with band energies (32 atoms, 200 k-points, bands at 129 k-points, spin-polarised): 2.7 min on 16 vCPUs (AMD EPYC).", "r²SCAN single point with density of states (32 atoms, 48 k-points, 384-point k-mesh for the density of states, spin-polarised): 87 s on 16 vCPUs (AMD EPYC).", "r²SCAN+SOC single point with density of states (32 atoms, 48 k-points, 384-point k-mesh for the density of states): 5.9 min on 16 vCPUs (AMD EPYC).", "Together these used 4.6 vCPU-hours."]}}